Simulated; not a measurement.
{"formula": "Sc5TiAl4", "space_group": "P4/mmm", "property": "magnetic moments under pressure", "method": {"name": "r²SCAN, from cells of slightly less and more volume with the shape and atoms relaxed, at 0 K", "program": "dft", "known_error": "In our tests of r²SCAN on three strongly magnetic metals, the net moment's fall with pressure was within 12% of the measured one in two of them, but three times too small in YFe₂, and in 29 crystals whose d ln m/d ln V was 1 or more, another meta-GGA found no magnetic order in half, and typically differed by a factor of two in the rest."}, "caution": "The crystal's structure or ground state is in some doubt; see the notes after the results.", "values": {"log_moment_slope_with_log_volume": 1.04, "hydrostatic_bulk_modulus_GPa": 80.0}, "structure": {"cell": {"a": 3.36, "c": 17.388}, "sites": [["Sc", "1a", 0, 0, 0], ["Sc", "2g", 0, 0, 0.1953], ["Sc", "2g", 0, 0, 0.3929], ["Ti", "1d", 0.5, 0.5, 0.5], ["Al", "2h", 0.5, 0.5, 0.0975], ["Al", "2h", 0.5, 0.5, 0.2948]], "relaxed_in": "r²SCAN", "starting_structure": "a calculated one from the Alexandria database"}, "ground_state": {"method": "r²SCAN", "program": "dft", "energy_above_hull_meV_per_atom": 40, "magnetic_order": "antiferromagnetic"}, "notes_on_the_results": {"notes": ["With 2% less and more volume (steps of 0.02 in ln V), and the shape and atoms relaxed, in the same magnetic order, the pressure changes by +1.66 and −1.54 GPa, which is a bulk modulus of 80.0 GPa. Each 1% of volume changes a by 0.35% and c by 0.30%.", "The integral of the spin density's size, which is 0.20 μB per atom, changes by −2.06% when squeezed and by +2.09% when stretched, so d ln m/d ln V is 1.04.", "The remaining notes are on the crystal's structure and ground state.", "Only some starts reach its moments, and DFT often gives such a metal moments that the real one lacks, so this one's may not be real."]}, "run_times": {"this_property": ["r²SCAN relaxation in a fixed cell, 7 runs (20 atoms, 256 k-points, spin-polarised): from 21 s (1 step) to 63 s (2 steps) on 16 vCPUs, summing to 4.3 min."]}}